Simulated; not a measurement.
{"material": "amorphous Si₄₈B₃₀Al₂₂ oxynitride with 35% N", "family": "silicate glasses and oxynitrides", "design": {"base": "Si", "second": "Al", "second_percent": 22, "third": "B", "third_percent": 30, "fourth": null, "fourth_percent": 0, "nitrogen": 35}, "nominal_atomic_percent": {"Al": 8.87, "B": 12.09, "N": 20.89, "O": 38.8, "Si": 19.35}, "method": "One cell of this glass, which learned potentials quenched from the melt and DFT then relaxed. One cell's values scatter about the glass's. Springs kept the hot anions from pairing. So fast a quench leaves more disorder than a real glass has, and the composition may really crystallise or unmix. VASP then calculated the cells in r²SCAN+rVV10 at one k-point, without spin. A cell counts as relaxed if no force is over 0.15 eV/Å. A learned potential proposes how the ions follow a strain or a field, and directions in which it slides are pinned. That can leave one cell's modulus a fifth too high. The moduli are Voigt's averages, an upper bound. Neighbours are counted within 1.32 times the cation's usual distance to its three nearest anions, and their means are over the cations. The mean bond length averages each kind of bond's median. The formation energy is from the elements' crystals and molecules, whose runs had their own cutoff and k-meshes, with no correction. The electrons' responses are plain r²SCAN's. The spectrum is of independent electrons on a finer mesh, with the empty bands raised by HSE06's shift. Tauc's line is fitted where α is 30,000 to 200,000 per cm, and no gap is given where it ends well below the cells' lowest transitions. The index is at 633 nm, from ε∞ in a finite field, with that spectrum's dispersion.", "check_against_measurements": {"summary": "Against measurements on dense films and bulk glasses of oxides and oxynitrides, this method's mean error, and its root-mean-square error in a change, were: density 1% low and 5% (45 cases); Young's modulus 18% low and 21% (29 cases); index 1% high and 3% (34 cases); dielectric constant κ 3% low and 37% (76 cases); Tauc gap 13% low and 23% (31 cases, and 1 with no value). Over amorphous materials of all sorts, they were 1% high and 2% for 50 bond lengths, and 1% high and 13% for 53 coordination numbers. No formation energy or thermal conductivity was compared.", "properties": {"density": {"bar": "met", "least_change_taken_as_resolved": "12%"}, "Young's modulus": {"bar": "missed, with an error in a change of 21% (23% among films), against a bar of 11% and 64% for predicting no change", "least_change_taken_as_resolved": "26%"}, "refractive index": {"bar": "missed, with an error in a change of 4.1% among films, against a bar of 3.5% and 19% for predicting no change", "least_change_taken_as_resolved": "7%"}, "dielectric constant κ": {"bar": "missed, with an error in a change of 37% (45% among films), against a bar of 15% and 90% for predicting no change", "least_change_taken_as_resolved": "57%"}, "Tauc gap": {"bar": "missed, with an error in a change of 23%, against a bar of 9% and 39% for predicting no change", "least_change_taken_as_resolved": "26%"}, "mean bond length": {"bar": "missed, with an error in a change of 2.7% among films, against a bar of 2% and 22% for predicting no change", "least_change_taken_as_resolved": "4%"}, "mean coordination number": {"bar": "missed, with an error in a change of 13% (15% among films), against a bar of 10% and 69% for predicting no change", "least_change_taken_as_resolved": "17%"}}}, "atoms_in_the_cell": {"Al": 9, "B": 12, "N": 21, "O": 40, "Si": 20}, "density_g_per_cm3": 2.455, "youngs_modulus_gpa": 112.82, "mean_coordination": 3.878, "mean_bond_length_angstrom": 1.667, "formation_energy_ev_per_atom": -2.189, "static_dielectric_constant": 5.743, "refractive_index": 1.661, "tauc_gap_ev": 5.396, "bulk_modulus_gpa": 88.732, "shear_modulus_gpa": 43.794, "electronic_dielectric_constant": 2.709, "hse06_gap_between_levels_at_gamma_ev": 4.426, "failures": [], "structure_from_the_learned_potential": {"cubic_cell_side_angstrom": 10.801, "positions_angstrom": {"Al": [[8.788, 0.632, 8.938], [2.25, 4.051, 8.904], [5.428, 6.947, 1.342], [5.514, 4.5, 8.283], [3.197, 6.801, 7.517], [4.064, 9.899, 7.757], [1.486, 3.574, 0.96], [5.282, 8.504, 9.799], [0.825, 5.418, 4.0]], "B": [[9.67, 1.563, 3.171], [5.105, 1.905, 5.172], [2.418, 7.5, 4.807], [1.227, 3.857, 6.044], [6.688, 8.611, 3.488], [1.712, 9.459, 6.131], [3.309, 2.601, 5.114], [4.43, 0.758, 9.503], [1.456, 7.182, 9.826], [7.159, 1.335, 0.267], [4.219, 2.32, 7.585], [1.87, 9.56, 3.578]], "N": [[4.224, 2.413, 6.214], [3.023, 4.341, 10.778], [2.234, 2.294, 2.127], [8.363, 3.494, 5.582], [2.318, 6.19, 9.057], [1.899, 8.945, 4.81], [4.163, 2.004, 4.089], [4.665, 8.173, 7.911], [6.22, 6.614, 5.592], [6.451, 5.297, 1.461], [7.82, 2.695, 0.506], [0.165, 4.668, 5.484], [9.027, 4.607, 7.666], [4.854, 3.104, 1.71], [2.027, 3.15, 4.978], [1.753, 6.782, 3.563], [2.245, 9.008, 2.252], [1.709, 6.899, 0.435], [3.994, 0.284, 1.854], [7.414, 8.129, 7.074], [9.344, 9.733, 8.617]], "O": [[4.912, 5.087, 3.719], [3.708, 6.534, 1.682], [6.212, 9.8, 3.095], [10.554, 3.613, 0.558], [6.0, 7.42, 3.068], [9.102, 7.109, 8.858], [6.479, 0.658, 1.23], [9.796, 1.385, 1.823], [4.475, 1.029, 8.122], [5.387, 8.819, 0.865], [1.623, 0.11, 3.296], [8.95, 6.346, 5.409], [3.895, 7.516, 4.534], [0.951, 0.089, 8.731], [1.5, 0.246, 0.431], [7.001, 8.593, 9.609], [7.331, 0.752, 9.874], [0.857, 8.278, 9.288], [1.552, 3.778, 7.34], [2.724, 10.118, 6.786], [10.698, 2.05, 3.898], [3.959, 3.386, 8.427], [0.895, 4.229, 2.716], [6.571, 3.261, 7.711], [2.232, 6.891, 6.104], [6.414, 1.631, 5.237], [6.931, 3.416, 3.358], [6.733, 5.939, 8.345], [4.318, 1.739, 10.394], [0.537, 9.211, 6.806], [8.483, 1.337, 3.776], [7.76, 8.47, 4.299], [10.029, 1.368, 10.15], [4.351, 10.182, 9.597], [8.227, 5.073, 10.221], [1.581, 2.534, 9.85], [5.716, 4.02, 10.106], [4.713, 6.808, 10.363], [8.781, 1.777, 7.679], [4.618, 5.74, 7.399]], "Si": [[7.13, 4.285, 0.27], [2.233, 7.35, 2.047], [5.137, 6.578, 4.321], [3.876, 1.902, 2.437], [5.774, 4.245, 2.619], [8.111, 3.154, 7.254], [8.366, 5.695, 8.747], [7.735, 7.425, 5.564], [8.209, 8.474, 8.546], [9.374, 4.858, 5.979], [5.909, 7.063, 7.25], [7.596, 2.487, 4.483], [3.184, 6.109, 10.723], [1.277, 2.767, 3.464], [4.417, 3.311, 0.092], [0.896, 1.076, 9.986], [9.515, 2.417, 0.602], [2.31, 10.655, 1.786], [5.478, 10.258, 1.706], [0.196, 9.463, 8.365]]}}, "structure_relaxed_by_dft": {"cubic_cell_side_angstrom": 10.811, "positions_angstrom": {"Al": [[8.802, 0.639, 8.945], [2.245, 4.024, 8.919], [5.426, 6.955, 1.344], [5.524, 4.501, 8.293], [3.203, 6.791, 7.521], [4.082, 9.903, 7.765], [1.484, 3.615, 0.998], [5.285, 8.503, 9.812], [0.832, 5.41, 4.025]], "B": [[9.69, 1.583, 3.184], [5.113, 1.903, 5.183], [2.42, 7.509, 4.795], [1.232, 3.863, 6.062], [6.691, 8.619, 3.494], [1.716, 9.452, 6.134], [3.332, 2.629, 5.124], [4.434, 0.752, 9.52], [1.447, 7.178, 9.828], [7.162, 1.338, 0.25], [4.228, 2.321, 7.599], [1.867, 9.576, 3.586]], "N": [[4.233, 2.41, 6.229], [3.017, 4.337, 10.793], [2.253, 2.327, 2.139], [8.377, 3.5, 5.587], [2.325, 6.192, 9.067], [1.886, 8.95, 4.806], [4.183, 2.027, 4.092], [4.678, 8.177, 7.927], [6.21, 6.645, 5.598], [6.441, 5.306, 1.455], [7.83, 2.702, 0.49], [0.164, 4.673, 5.51], [9.023, 4.619, 7.675], [4.874, 3.105, 1.694], [2.048, 3.188, 4.985], [1.746, 6.782, 3.56], [2.236, 9.014, 2.249], [1.692, 6.889, 0.435], [4.002, 0.285, 1.858], [7.426, 8.125, 7.09], [9.356, 9.744, 8.637]], "O": [[4.908, 5.093, 3.718], [3.699, 6.542, 1.672], [6.216, 9.808, 3.095], [10.583, 3.629, 0.517], [6.003, 7.425, 3.068], [9.104, 7.122, 8.887], [6.492, 0.644, 1.211], [9.83, 1.433, 1.83], [4.493, 1.023, 8.136], [5.391, 8.823, 0.866], [1.637, 0.126, 3.295], [8.945, 6.345, 5.407], [3.89, 7.53, 4.504], [0.96, 0.082, 8.745], [1.507, 0.256, 0.439], [7.002, 8.617, 9.619], [7.325, 0.775, 9.852], [0.87, 8.291, 9.295], [1.548, 3.766, 7.359], [2.743, 10.095, 6.788], [10.719, 2.058, 3.924], [3.962, 3.388, 8.445], [0.861, 4.233, 2.725], [6.576, 3.264, 7.714], [2.254, 6.888, 6.098], [6.428, 1.635, 5.254], [6.933, 3.427, 3.364], [6.734, 5.945, 8.369], [4.309, 1.734, 10.407], [0.542, 9.214, 6.817], [8.491, 1.354, 3.772], [7.763, 8.475, 4.306], [10.041, 1.358, 10.164], [4.343, 10.182, 9.613], [8.23, 5.073, 10.234], [1.598, 2.516, 9.827], [5.717, 4.025, 10.108], [4.702, 6.817, 10.371], [8.799, 1.782, 7.685], [4.628, 5.736, 7.406]], "Si": [[7.131, 4.287, 0.274], [2.22, 7.353, 2.044], [5.134, 6.587, 4.322], [3.889, 1.91, 2.445], [5.774, 4.25, 2.619], [8.121, 3.157, 7.259], [8.373, 5.705, 8.763], [7.739, 7.434, 5.575], [8.218, 8.489, 8.561], [9.382, 4.864, 5.99], [5.915, 7.067, 7.265], [7.6, 2.493, 4.491], [3.176, 6.107, 10.733], [1.291, 2.769, 3.482], [4.413, 3.311, 0.081], [0.902, 1.074, 9.995], [9.532, 2.434, 0.588], [2.322, 10.655, 1.788], [5.484, 10.27, 1.707], [0.199, 9.471, 8.377]]}}, "run_times": ["melt and quench on the learned potential PET-MAD-S 1.6 (with VASP's single points, to correct its pressure), 6 runs (97 to 102 atoms): 5,406 to 6,277 s each on 4 vCPUs (AMD EPYC).", "r²SCAN+rVV10 relaxation in VASP, 6 runs (97 to 102 atoms): 229 to 572 s each on 16 vCPUs (AMD EPYC).", "r²SCAN response to a field in VASP, 4 runs (97 to 102 atoms): 723 to 1,354 s each on 16 vCPUs (AMD EPYC, Intel Xeon).", "r²SCAN+rVV10 force constants in VASP, 4 runs (97 to 102 atoms): 238 to 685 s each on 16 vCPUs (AMD EPYC, Intel Xeon).", "r²SCAN+rVV10 elastic constants in VASP, 6 runs (97 to 102 atoms): 499 to 1,124 s each on 16 vCPUs (AMD EPYC, Intel Xeon).", "HSE06 levels in VASP, 4 runs (97 to 102 atoms): 102 to 168 s each on 16 vCPUs (AMD EPYC, Intel Xeon).", "r²SCAN optical spectrum in VASP, 4 runs (97 to 102 atoms): 252 to 519 s each on 16 vCPUs (AMD EPYC, Intel Xeon).", "r²SCAN response to a field in VASP (again, by damped steps, as the Born charges had missed their sum rule) (102 atoms): 1,699 s on 16 vCPUs (Intel Xeon)."]}